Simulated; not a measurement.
{"formula": "InCmCl6", "space_group": "C2", "property": "band gap", "method": {"name": "HSE06, without phonons or spin–orbit coupling, but for the values that name the coupling", "program": "dft", "known_error": "We have no test on such magnets, and in our tests on four magnetic dioxides of actinides HSE06 missed the measured gap by 0.3 eV on average."}, "notes": ["That is with the moments along c, and is only an estimate, since a magnet's band edges may be other states in the two methods.", "The remaining notes are on the crystal's structure and ground state.", "Nearly all the compounds of Cm from which the hull is built are copies of like elements' compounds, so a missing competing phase is likelier than usual.", "r²SCAN+rVV10 can choose the wrong magnetic order, or give one to a crystal that really has none."], "caution": "The crystal's structure or ground state is in some doubt; see the notes after the results.", "structure": {"cell": {"a": 6.726, "b": 11.645, "c": 6.295, "beta": 110.82}, "sites": [["In", "2a", 0, 0, 0], ["Cm", "2a", 0, 0.3317, 0], ["Cl", "4c", 0.228, 0.1555, 0.2536], ["Cl", "4c", 0.2288, 0.9968, 0.7577], ["Cl", "4c", 0.2419, 0.847, 0.2486]], "relaxed_in": "r²SCAN+rVV10", "starting_structure": "a guess, made by putting other elements into another crystal's structure, with its cell estimated from like compounds, by learned potentials and a fit to DFT's volumes"}, "values": {"band_gap_eV": 4.64, "gap_type": "direct", "valence_top_at": "Γ", "conduction_bottom_at": "Γ", "least_direct_gap_eV": 4.64, "band_gap_with_spin_orbit_eV": 4.34}, "ground_state": {"method": "r²SCAN+rVV10", "program": "dft", "energy_above_hull_meV_per_atom": 68, "band_gap_eV": 3.66, "band_gap_with_spin_orbit_eV": 3.36, "magnetic_order": "ferromagnetic", "kind_of_order_is_decided_in_this_method": false}, "notes_on_the_results": {"notes": ["Both edges belong to the majority spin.", "The gap with spin–orbit coupling is HSE06's, less the 0.30 eV that the coupling takes from the gap in r²SCAN+rVV10 on this structure.", "The remaining notes are on the crystal's structure and ground state.", "The magnetic order is undecided, since the lowest states are too close to rank with confidence.", "The gap depends on the order: in r²SCAN+rVV10 and on the same k-points, another state, with opposed spins and no net moment, has a gap that is 0.08 eV wider."]}, "run_times": {"this_property": ["HSE06 single point with band energies (8 atoms, 3×3×3 k-mesh, bands at 7 k-points, spin-polarised): 2.3 min on 16 vCPUs (Intel Xeon)."]}}